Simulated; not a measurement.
{"formula": "CaCoGa", "space_group": "P4/nmm", "property": "plasma frequency and Fermi velocity", "method": {"name": "r²SCAN", "program": "The DFT code and BoltzTraP2 26.3.1", "known_error": "In our tests on 28 metals, its plasma frequencies missed the measured ones by 13% in the median and were mostly too high, most of all in the magnets Fe and FeSn, at 1.7 and 2.6 times the measured."}, "notes": ["BoltzTraP2 interpolated the bands from 216 irreducible k-points. The sums over the Fermi surface are at 300 K, without spin–orbit coupling. The plasma frequency is Drude's, unscreened. All electrons are taken to have one mean free path λ, which isn't calculated. Correlations that make electrons heavier are left out.", "These are the figures of the magnetic order that is given, and can change much with that order.", "The remaining notes are on the crystal's structure and ground state.", "r²SCAN puts the magnetic metals Cr, Fe and Co too low in energy beside many of their compounds, so one that has been made can seem unstable, most of all where that element is among its competing phases.", "r²SCAN can give a metal moments that are too large, or that the real one lacks, and can choose the wrong order."], "values": {"plasma_frequency_eV": 2.84, "rms_fermi_velocity_1e5_m_per_s": 3.61, "resistivity_times_mean_free_path_1e-16_ohm_m2": 23.3, "lowest_plasma_frequency_eV": 1.23, "highest_plasma_frequency_eV": 3.36, "resistivity_times_mean_free_path_along_best_axis_1e-16_ohm_m2": 16.7, "resistivity_times_mean_free_path_along_worst_axis_1e-16_ohm_m2": 114}, "structure": {"origin_choice": 2, "cell": {"a": 4.295, "c": 6.547}, "sites": [["Ca", "2c", 0.25, 0.25, 0.3182], ["Co", "2a", 0.75, 0.25, 0], ["Ga", "2c", 0.25, 0.25, 0.8243]], "relaxed_in": "r²SCAN", "starting_structure": "a calculated one from the Alexandria database"}, "ground_state": {"method": "r²SCAN", "program": "dft", "energy_above_hull_meV_per_atom": 75, "magnetic_order": "antiferromagnetic"}, "notes_on_the_results": {"notes": ["The plasma frequency is 3.36 eV in the ab plane and 1.23 along c, with a root mean square of 2.84. On their own k-mesh, these sums have 0.47 states per eV and atom at the Fermi level.", "The resistivity times λ is 16.7 × 10⁻¹⁶ Ω m² in the ab plane and 114 along c, with a harmonic mean of 23.3."]}, "run_times": {"this_property": ["r²SCAN single point with band energies, 5 runs (12 atoms, 392 k-points, spin-polarised): from 23 s (bands at 45 k-points) to 64 s (bands at 320 k-points) on 16 vCPUs (AMD EPYC), summing to 3.9 min.", "BoltzTraP2, band interpolation and Boltzmann transport, 3 runs (12 atoms): from 3 s (12 bands, 45 irreducible k-points) to 4 s (16 bands, 216 irreducible k-points) on 4 vCPUs (Intel Xeon), summing to 11 s.", "Together these used 63 vCPU-minutes."]}}